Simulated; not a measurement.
{"guest": "Si", "face": "Rh(211)", "about": "Si on the face and between the atoms under it. That bears on whether it gathers at the face of a growing film of Rh, or is buried in it. The face was cut from the crystal with a = 3.81 Å. It has (111) terraces three atoms wide, between (100) steps. In r²SCAN+rVV10 a thinner clean slab has a lower magnetic state, which isn't used.", "coverage": "1 Si atom in the cell, or 1.4 on each nm²", "method": "Plane-wave PAW DFT in VASP 6.6.1, with its usual datasets at 450 eV. rev-vdW-DF2 made the structures, from the proposals of the learned potential PET-MAD. RPBE, BEEF-vdW and r²SCAN+rVV10 are single points on those, with all lengths scaled to each one's own lattice. The face is an ideal one, in a small cell with no other defect, and energies are electronic unless they say otherwise. The slab is Rh56, 10.0 Å thick with its lowest 16 atoms held, in a cell of 0.71 nm² by 23.6 Å. Its k-mesh is 3×3 for structures and 4×4 shifted for energies, which are extrapolated from a Gaussian smearing of 0.2 eV, and have a dipole correction. The slab's runs have no spin, and each state was tested for a magnet from one start in rev-vdW-DF2. Against rev-vdW-DF2's, lengths are +1.2% in RPBE, +1.2% in BEEF-vdW, -0.3% in r²SCAN+rVV10. A depth is measured from the surface that a ball of radius 4 Å traces as it rolls over the film's nuclei. An atom is on the face where that is negative, shallow down to 2.15 Å, and deep from there to 4.3 Å.", "search": "PET-MAD relaxed 215 starts of the atom, on the face and under it, and found 7 minima that leave the other atoms on their sites. DFT relaxed the lowest few of each zone, and also started in up to three shallow holes where PET-MAD has no minimum. A zone's state is the lowest that ended there. Any structure in which whole planes of the film had slid was set aside, even if lower, since these values are for the unfaulted film. PET-MAD then tried 0 bands between near minima, and 0 pushes of the atom. A top is the highest saddle that DFT converged on the lowest route that was found between two states, and was followed down on both sides. A route may begin at any site on the face whose depth is less than −0.8 Å, since moves along the face are taken to be easier. A lower state or route may exist, and a hop this near the face needn't have the bulk's barrier.", "known_errors": ["Our check against measurements, mostly quoted ones, had only lone atoms in pure metals, with no halogen and only two on a lattice site. It added the interstitials' zero-point energies. For the deepest H's energy against the enthalpy of solution in the bulk, in 14 cases (H), rev-vdW-DF2 was off by a mean 0.11 eV (24% of their mean size), and by 21% in the changes between them, which met our mark. The first figure is 42% in RPBE, 52% in BEEF-vdW and 23% in r²SCAN+rVV10. For the face's state against the deepest, beside the enthalpy of segregation, in 15 cases (C, S, Si and H), rev-vdW-DF2 was off by a mean 0.29 eV (23% of their mean size), and by 56% in the changes between them, which missed our mark. The first figure is 25% in RPBE, 25% in BEEF-vdW and 30% in r²SCAN+rVV10. Those on a lattice site were off by 0.70 eV (50%) and 0.75 eV (79%), against measurements that we had marked beforehand as weak.", "For the barriers against measured ones, most of which are of diffusion in the bulk and were set beside the inner hop's, in 15 cases (C, H, N and O), rev-vdW-DF2 was off by a mean 0.24 eV (18% of their mean size), and by 34% in the changes between them, which missed our mark. The first figure is 17% in RPBE, 19% in BEEF-vdW and 19% in r²SCAN+rVV10.", "In random samples, the differences between a case's states and tops moved by a mean 0.01 eV (1% of their mean size) and at most 0.10 eV, in 174 cases, with two more k-points each way in rev-vdW-DF2. Lone atoms' formation energies then moved by a mean 0.01 eV (1% of their mean size) and at most 0.14 eV, in 171 cases. The Bader charges' grid wasn't tested.", "Our DFT code, a second code with its own datasets, differed on the energies between states and tops by a mean 0.02 eV (1% of their mean size) and at most 0.14 eV, in 122 cases, and in r²SCAN+rVV10 by a mean 0.02 eV (1% of their mean size) and at most 0.15 eV, in 122 cases. It didn't repeat the formation energies.", "On lattice sites, a larger slab moved those differences in rev-vdW-DF2 by a mean 0.11 eV (13% of their mean size) and at most 0.53 eV, in 18 cases, and the formation energies by a mean 0.09 eV (5% of their mean size) and at most 0.59 eV, in 20 cases.", "Between the atoms, a larger slab moved those differences in rev-vdW-DF2 by a mean 0.08 eV (4% of their mean size) and at most 0.37 eV, in 9 cases, and the formation energies by a mean 0.05 eV (4% of their mean size) and at most 0.20 eV, in 9 cases.", "With three times the starts, on the same potential, 1 of 119 states and 1 of 15 tops were new or over 0.05 eV lower."], "states": {"on the face": {"formation_energy_eV": {"from": "solid Si", "rev-vdW-DF2": -2.23, "RPBE": -2.06, "BEEF-vdW": -2.01, "r²SCAN+rVV10": -2.39, "range": "0.38 eV, 17% of their mean size", "signs": "agree"}, "in_rev-vdW-DF2": {"depth_Å": -1.47, "height_over_the_clean_face's_outermost_atoms_Å": 0.46, "nearest_neighbours_Å": {"Rh": [2.37, 2.37, 2.46, 2.46, 2.53]}, "bader_charge_e": 0.69, "largest_move_of_a_film_atom_Å": 0.17, "strain_energy_of_the_film_without_its_guests_on_the_structures_mesh_eV": 0.18, "wavenumbers_cm-1": "227 240 295", "it_and_its_neighbours_Å": "Si 0.00 0.00 0.46; Rh 1.04 0.96 -1.44; Rh -0.73 -1.21 -1.44; Rh -0.69 2.32 0.05; Rh -2.41 0.22 0.05; Rh 1.79 -1.46 -0.56"}}, "shallow": "No minimum was found that leaves the other atoms on their sites. DFT's starts there ended 3 with one of the film's atoms moved by over 1.5 Å. The lowest structure at that depth, with one of the film's atoms moved by over 1.5 Å, lies +0.77 eV from the state on the face, in rev-vdW-DF2 on the structures' mesh.", "deep": {"formation_energy_eV": {"from": "solid Si", "rev-vdW-DF2": 1.78, "RPBE": 1.36, "BEEF-vdW": 1.34, "r²SCAN+rVV10": 1.69, "range": "0.44 eV, 29% of their mean size", "signs": "agree"}, "energy_over_that_on_the_face_eV": {"rev-vdW-DF2": 4.01, "RPBE": 3.42, "BEEF-vdW": 3.36, "r²SCAN+rVV10": 4.08, "range": "0.72 eV, 19% of their mean size", "signs": "agree"}, "in_rev-vdW-DF2": {"depth_Å": 3.33, "height_over_the_clean_face's_outermost_atoms_Å": -4.42, "nearest_neighbours_Å": {"Rh": [2.19, 2.19, 2.19, 2.21, 2.22, 2.22]}, "bader_charge_e": 1.78, "largest_move_of_a_film_atom_Å": 0.45, "strain_energy_of_the_film_without_its_guests_on_the_structures_mesh_eV": 3.23, "wavenumbers_cm-1": "447 457 491", "it_and_its_neighbours_Å": "Si 0.00 0.00 -4.42; Rh -1.87 -0.47 -3.40; Rh 0.12 1.94 -3.42; Rh -0.88 0.75 -6.28; Rh 0.11 -2.00 -5.36; Rh 1.06 -0.83 -2.66; Rh 1.99 0.33 -5.35"}}}, "barriers": {"from the face to the deep state": "Unknown, which doesn't show that it's high. The search with the potential found no route."}, "doubts": ["Some of these results are doubtful; see the notes after them."], "notes_on_the_results": {"doubts": ["The deep state isn't the lowest that was found. A structure with one of the film's atoms moved by over 1.5 Å lies 2.77 eV lower, in rev-vdW-DF2 on the structures' mesh, and such structures weren't sought for themselves."]}, "run_times": ["rev-vdW-DF2 single points on a crystal at several volumes in VASP, 2 runs (1 to 2 atoms): 361 to 395 s each on 16 vCPUs (AMD EPYC).", "RPBE single points on a crystal at several volumes in VASP, 2 runs (1 to 2 atoms): 23 to 28 s each on 16 vCPUs (AMD EPYC, Intel Xeon).", "BEEF-vdW single points on a crystal at several volumes in VASP, 2 runs (1 to 2 atoms): 242 to 395 s each on 16 vCPUs (AMD EPYC, Intel Xeon).", "r²SCAN+rVV10 single points on a crystal at several volumes in VASP, 2 runs (1 to 2 atoms): 82 to 367 s each on 16 vCPUs (AMD EPYC).", "a search with the learned potential PET-MAD, 4 runs (56 to 57 atoms): 30 to 775 s each on 16 vCPUs (AMD EPYC, Intel Xeon).", "rev-vdW-DF2 relaxation of a slab in VASP, with the learned potential PET-MAD choosing the steps, 8 runs (56 to 57 atoms): 1,282 to 4,559 s each on 16 vCPUs (AMD EPYC).", "rev-vdW-DF2 single point on a slab in VASP, with Bader's charges by critic2, 3 runs (56 to 57 atoms): 820 to 1,702 s each on 16 vCPUs (AMD EPYC, Intel Xeon).", "RPBE, BEEF-vdW and r²SCAN+rVV10 single points on a slab in VASP, 3 runs (56 to 57 atoms): 3,254 to 5,287 s each on 16 vCPUs (AMD EPYC, Intel Xeon).", "rev-vdW-DF2 test for spin in VASP (56 atoms): 4,342 s on 16 vCPUs (AMD EPYC).", "rev-vdW-DF2 test for spin, force constants of a guest, and single point without it in VASP, 2 runs (57 atoms): 8,396 to 12,094 s each on 16 vCPUs (AMD EPYC, Intel Xeon)."]}